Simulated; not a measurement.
{"formula": "Na2SiAs2", "space_group": "Ibam", "property": "Bader charges", "method": {"name": "r²SCAN, with Bader's analysis of the density", "program": "our DFT code", "known_error": "In our tests on over 100 crystals, our DFT code's and VASP's mean charges of an element differed by 0.01 e in the median, and by about 0.3 e at most, in perchlorates, where our DFT code's match a calculation with all the electrons."}, "notes": ["A Bader charge is not an oxidation state: in a salt it's usually smaller, and in an alloy it also counts how the atoms share the space.", "Our own script averages the atoms' charges, and gives any maximum of the density on a bond between two like atoms of a non-metal or metalloid to those atoms."], "values": {"mean_charges_e": {"Na": 0.84, "Si": 1.16, "As": -1.42}, "mean_basin_volumes_Å3": {"Na": 10.6, "Si": 13.5, "As": 42.3}}, "structure": {"cell": {"a": 6.464, "b": 11.812, "c": 6.253}, "sites": [["Na", "8j", 0.1551, 0.3598, 0], ["Si", "4a", 0, 0, 0.25], ["As", "8j", 0.1894, 0.1094, 0]], "relaxed_in": "r²SCAN", "starting_structure": "a calculated one, made by putting other elements into a structure from the Materials Project or the Crystallography Open Database and relaxing it with the learned potential PET-OMat"}, "ground_state": {"method": "r²SCAN", "program": "our DFT code", "energy_above_hull_meV_per_atom": 0, "magnetic_order": "none"}, "notes_on_the_results": {"notes": ["The remaining notes are on the crystal's structure and ground state.", "At its size, the gap in r²SCAN is typically 20 to 40% too narrow, by our tests, and can be under half the real one."]}, "run_times": {"this_property": ["Our DFT code, r²SCAN single point with Bader charges (10 atoms, 180 k-points): 21 s on 4 vCPUs (Intel Xeon)."]}}